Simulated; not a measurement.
{"formula": "(H3O)LiSO4", "space_group": "Pna2_1", "property": "point defect", "of": {"defect": "Na on Li's site"}, "method": {"name": "HSE06 supercell at one k-point, with the atoms held where r²SCAN left them after a search in PBEsol, and corrected for its size", "program": "VASP 6.6.1, with our DFT code for the band gap and the permittivities, and pydefect 0.10.1 for the correction"}, "notes": ["Charges from +2 to −2 were calculated, in a supercell of 80 atoms whose images lie 10.1 Å apart. There, at one mean-value k-point, away from Γ, VASP relaxed 15 defect structures with PBEsol, and then, with r²SCAN, the best at each charge that the defect held. A relaxation stops, often at its first step in the second functional, once it is predicted to gain under 4 meV more in the first or 8 meV in the second, and that gain is counted. One that runs out of steps may have up to 50 meV left. The size correction (after Kumagai and Oba) uses a static permittivity of 5.0 to 6.6 by axis.", "An electron that might trap itself beside it wasn't sought.", "The remaining notes are on the crystal's structure and ground state.", "The gap in r²SCAN is typically 20 to 30% too narrow, by our tests."], "caution": "Some of these results are doubtful; see the notes after them.", "values": {"stable_charges": null, "transition_levels": null}, "structure": {"cell": {"a": 8.425, "b": 8.345, "c": 5.622}, "sites": [["Li", "4a", 0.1989, 0.0825, 0], ["H", "4a", 0.01, 0.1793, 0.4846], ["H", "4a", 0.0926, 0.6471, 0.923], ["H", "4a", 0.1003, 0.3388, 0.3594], ["S", "4a", 0.1891, 0.9361, 0.5024], ["O", "4a", 0.0133, 0.2995, 0.4678], ["O", "4a", 0.0221, 0.9887, 0.5301], ["O", "4a", 0.1984, 0.7753, 0.4032], ["O", "4a", 0.2319, 0.554, 0.8396], ["O", "4a", 0.2322, 0.4427, 0.2392]], "relaxed_in": "r²SCAN", "starting_structure": "a calculated one from the Materials Cloud three-dimensional crystals database, as copied in the data set Massive Atomic Diversity"}, "ground_state": {"method": "r²SCAN", "program": "our DFT code", "energy_above_hull_meV_per_atom": 10, "magnetic_order": "none"}, "notes_on_the_results": {"notes": ["VASP then ran HSE06 on two of the defect's structures and on the perfect cell, with the atoms held. Those are the states that were stable in r²SCAN or might become so, and the hybrid hasn't tested any other charge. The valence-band top is the perfect cell's highest level, moved by r²SCAN's step from its k-point to the true top, and the gap of 7.7 eV is HSE06's by our DFT code.", "Its levels in HSE06 aren't settled, since the study in r²SCAN, with self-interaction taken out, traps a hole on it, and the hybrid binds it less than that study does, and by under 0.6 eV if at all, on a structure from that study.", "Counting from the valence-band top, the study from r²SCAN's energies, in the same gap, has (+1/0) at 1.38 eV. That study's energy at a charge of +1 isn't plain r²SCAN's, whose self-interaction tends to spread a carrier. The trapped hole's energy is taken from its orbital, as calculated in the same structure without that carrier. Not all of that study's levels are settled.", "These further numbers aren't settled. By HSE06's own states, at +1 and 0, (+1/0) lies 0.05 eV above the valence-band top."], "on_the_method": {"known_error": "This sort of defect wasn't checked systematically, but donors' levels deeper than 0.1 eV were 0.3 eV from measured ones on average, and anion vacancies' 0.5 eV."}}, "run_times": {"this_property": ["Our DFT code, r²SCAN single point, 2 runs (40 atoms): 11 s (24 k-points) and 45 s (120 k-points) on 4 vCPUs (Intel Xeon 6975P-C).", "Our DFT code, HSE06 single point (40 atoms, 16 k-points): 60 s on 16 vCPUs (AMD EPYC).", "Our DFT code, r²SCAN single point with band energies (40 atoms, 54 k-points, bands at 4 k-points): 14 s on 16 vCPUs (AMD EPYC).", "Our DFT code, r²SCAN DFPT Γ-point phonons, permittivity and Born charges with their ground state (40 atoms, 24 k-points, further k-points of its own for the field's response): 3.0 min on 4 vCPUs (AMD EPYC 9R45).", "pydefect, finite-size charge corrections, 17 runs: 2 to 4 s each on 4 vCPUs, summing to 36 s.", "Its runs, timed or not, include those on the perfect crystal, and the semilocal search for the defect's structures."]}}